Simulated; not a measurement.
{"formula": "Ga2AlN3", "space_group": "Imm2", "property": "point defect", "of": {"defect": "N on Al's site"}, "method": {"name": "HSE06 supercell at one k-point, with the atoms held where r²SCAN left them after a search in PBEsol, and corrected for its size", "program": "VASP 6.6.1, with our DFT code for the band gap and the permittivities, and pydefect 0.10.1 for the correction", "known_error": "This sort of defect wasn't checked systematically, but donors' levels deeper than 0.1 eV were 0.3 eV from measured ones on average, and anion vacancies' 0.5 eV."}, "notes": ["Only the nearest neighbours are listed, so longer bonds may be left out.", "The remaining notes are on the crystal's structure and ground state.", "The gap in r²SCAN is typically 20 to 30% too narrow, by our tests."], "caution": "Some of these results are doubtful; see the notes after them.", "values": {"host_band_gap_eV": 3.77, "stable_charges": [2, 1, 0, -1], "transition_levels": [{"charges": "+2/+1", "above_valence_band_eV": 1.09, "below_conduction_band_eV": 2.68}, {"charges": "+1/0", "above_valence_band_eV": 2.19, "below_conduction_band_eV": 1.58}, {"charges": "0/-1", "above_valence_band_eV": 2.46, "below_conduction_band_eV": 1.31}]}, "structure": {"cell": {"a": 3.151, "b": 9.453, "c": 4.451}, "sites": [["Ga", "4d", 0, 0.3341, 0], ["Al", "2a", 0, 0, 0.0011], ["N", "2b", 0, 0.5, 0.7377], ["N", "4d", 0, 0.1627, 0.7565]], "relaxed_in": "r²SCAN", "starting_structure": "a calculated one from the Alexandria database"}, "ground_state": {"method": "r²SCAN", "program": "our DFT code", "energy_above_hull_meV_per_atom": 13, "magnetic_order": "none"}, "notes_on_the_results": {"notes": ["Charges from +2 to −2 were calculated, in a supercell of 72 atoms whose images lie 9.5 Å apart. There, at one mean-value k-point, away from Γ, VASP relaxed 20 defect structures with PBEsol, and then, with r²SCAN, the best at each charge that the defect held. A relaxation stops, often at its first step in the second functional, once it is predicted to gain under 4 meV more in the first or 8 meV in the second, and that gain is counted. One that runs out of steps may have up to 50 meV left. The size correction (after Kumagai and Oba) uses a static permittivity of 9.2.", "VASP then ran HSE06 on five of the defect's structures and on the perfect cell, with the atoms held. Those are the states that were stable in r²SCAN or might become so, and the hybrid hasn't tested any other charge. The valence-band top is the perfect cell's highest level, moved by r²SCAN's step from its k-point to the true top, and the gap of 3.8 eV is HSE06's by our DFT code.", "As the Fermi level rises through the gap, the defect's charge goes from +2 to +1, then 0, then −1. (+2/+1) lies 1.09 eV above the valence-band top and 2.68 eV below the conduction-band bottom. (+1/0) lies 2.19 eV above the valence-band top and 1.58 eV below the conduction-band bottom. (0/−1) lies 2.46 eV above the valence-band top and 1.31 eV below the conduction-band bottom.", "Counting from the valence-band top, the study from r²SCAN's energies, in the same gap, has (+2/+1) at 0.98 eV; (+1/0) at 2.26 eV; (0/−1) at 2.36 eV.", "At a charge of +2, it has 4 N at 1.54 to 1.58 Å, where Al had 4 N at 1.89 Å. At a charge of +1, with one unpaired electron and 81% of the atoms' spin on two N, it has 3 N at 1.49 Å, where Al had 4 N at 1.89 Å (of which 1 N is now 2.40 Å away), and lies 0.3 Å off the site. At a charge of 0, it has 3 N at 1.54 Å, where Al had 4 N at 1.89 Å (of which 1 N is now 2.99 Å away), and lies 0.9 Å off the site. At a charge of −1, with one unpaired electron and 65% of the atoms' spin on one N, it has 2 N at 1.48 Å, where Al had 4 N at 1.89 Å (of which 2 N are now 2.38 to 3.06 Å away), and lies 1.0 Å off the site.", "HSE06 often makes so wide a gap too narrow, by a few tenths of an eV or, in the widest, by over 2 eV, so levels may lie further from one edge or both than is given, and one just inside the true gap may be missed."]}, "run_times": {"this_property": ["Our DFT code, r²SCAN single point (6 atoms, 135 k-points): 6 s on 4 vCPUs (Intel Xeon Platinum 8488C).", "Our DFT code, HSE06 single point (6 atoms, 135 k-points): 12 s on 16 vCPUs (AMD EPYC).", "Our DFT code, r²SCAN single point with band energies (6 atoms, 243 k-points, bands at 4 k-points): 9 s on 4 vCPUs (Intel Xeon Platinum 8175M).", "Our DFT code, r²SCAN DFPT Γ-point phonons, permittivity and Born charges with their ground state (6 atoms, 240 k-points, further k-points of its own for the field's response): 40 s on 4 vCPUs (Intel Xeon 6975P-C).", "pydefect, finite-size charge corrections, 23 runs: 2 to 3 s each on 4 vCPUs, summing to 52 s.", "Its runs, timed or not, include those on the perfect crystal, and the semilocal search for the defect's structures."]}}